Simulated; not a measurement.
{"formula": "LaScP", "space_group": "P4/nmm", "property": "Bader charges", "method": {"name": "r²SCAN, with Bader's analysis of the density", "program": "our DFT code", "known_error": "In our tests on over 100 crystals, our DFT code's and VASP's mean charges of an element differed by 0.01 e in the median, and by about 0.3 e at most, in perchlorates, where our DFT code's match a calculation with all the electrons."}, "notes": ["A Bader charge is not an oxidation state: in a salt it's usually smaller, and in an alloy it also counts how the atoms share the space.", "Our own script averages the atoms' charges, and gives any maximum of the density on a bond between two like atoms of a non-metal or metalloid to those atoms.", "Electrons between the atoms, as in an electride, count as an atom's unless the density has a maximum there.", "The remaining notes are on the crystal's structure and ground state.", "r²SCAN can give a metal moments that are too large, or that the real one lacks, and can choose the wrong order."], "structure": {"origin_choice": 2, "cell": {"a": 4.145, "c": 8.289}, "sites": [["La", "2c", 0.25, 0.25, 0.3518], ["Sc", "2a", 0.75, 0.25, 0], ["P", "2c", 0.25, 0.25, 0.7748]], "relaxed_in": "r²SCAN", "starting_structure": "a calculated one from the Alexandria database"}, "values": {"mean_charges_e": {"La": 1.08, "Sc": 1.17, "P": -2.24}, "mean_basin_volumes_Å3": {"La": 26.9, "Sc": 13.4, "P": 30.7}}, "ground_state": {"method": "r²SCAN", "program": "our DFT code", "energy_above_hull_meV_per_atom": 41, "magnetic_order": "ferromagnetic"}, "run_times": {"this_property": ["Our DFT code, r²SCAN single point with Bader charges (6 atoms, 576 k-points, spin-polarised): 31 s on 4 vCPUs (Intel Xeon)."]}}